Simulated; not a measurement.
{"formula": "Au3HfTe4", "space_group": "P-43m", "property": "Bader charges", "method": {"name": "r²SCAN+rVV10, with Bader's analysis of the density", "program": "our DFT code", "known_error": "In our tests on over 100 crystals, our DFT code's and VASP's mean charges of an element differed by 0.01 e in the median, and by about 0.3 e at most, in perchlorates, where our DFT code's match a calculation with all the electrons."}, "notes": ["A Bader charge is not an oxidation state: in a salt it's usually smaller, and in an alloy it also counts how the atoms share the space.", "Our own script averages the atoms' charges, and gives any maximum of the density on a bond between two like atoms of a non-metal or metalloid to those atoms.", "Electrons between the atoms, as in an electride, count as an atom's unless the density has a maximum there.", "The values leave out spin–orbit coupling."], "structure": {"cell": {"a": 6.151}, "sites": [["Au", "3c", 0, 0.5, 0.5], ["Hf", "1b", 0.5, 0.5, 0.5], ["Te", "4e", 0.2335, 0.2335, 0.2335]], "relaxed_in": "r²SCAN+rVV10", "starting_structure": "a calculated one from the Alexandria database"}, "values": {"mean_charges_e": {"Au": -0.46, "Hf": 1.8, "Te": -0.11}, "mean_basin_volumes_Å3": {"Au": 26.8, "Hf": 14.9, "Te": 34.3}}, "ground_state": {"method": "r²SCAN+rVV10", "program": "our DFT code", "energy_above_hull_meV_per_atom": 63, "magnetic_order": "none"}, "run_times": {"this_property": ["Our DFT code, r²SCAN+rVV10 single point with Bader charges (8 atoms, 500 k-points): 39 s on 4 vCPUs (AMD EPYC)."]}}